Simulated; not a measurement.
{"formula": "Y2RhIr", "space_group": "Fm-3m", "property": "orbital make-up of the electronic states", "method": {"name": "r²SCAN, with Löwdin's projections of the states", "program": "our DFT code", "known_error": "In our tests on 61 crystals, our DFT code and VASP agreed within 0.05 eV on a centre and 1 point on a share nine times in ten, but another choice of orbitals often changes a share by 10 to 60% of itself, and typically moves a centre by 0.1 eV, or by 0.3 for an early metal's d and 0.7 for a metal's p."}, "notes": ["Our DFT code projects the states on free atoms' orbitals, made orthogonal by Löwdin's method, and our own script averages over energy, so counts and shares are approximate.", "A shell's centre is the mean energy of the middle 80% of its filled states, over all its element's atoms, and its marks are the means around their 10% and 90% points. Its count includes its share of the bonds, so a formally empty shell has one too.", "Energies are from the Fermi level, and states are counted down to −12 eV, or −17 for Y 4d. A shell may have gaps between its marks, so its centre is a mean and needn't be a level. Weight in a distant band can pull a mark far out, and the centre too.", "Densities of states are of both spins, and are converged to about 5%, except beside narrow peaks and in dips. Those at the Fermi level are averaged over about 0.1 eV, so beside a steep edge they take in its tail.", "The rest of the states lies in shells that aren't named, such as most elements' outer s, or in no orbital, as between the atoms. Most metals' empty p shells aren't projected on, so their neighbours' counts and shares take in part of that weight.", "The d shell of Y is wide enough to take in part of the neighbours' states, so its weight in the filled states and at the Fermi level can be too high.", "These states are calculated without spin–orbit coupling, which would split Ir 5d."], "values": {"filled_shells": {"Y 4d": {"electrons_per_atom": 2.0, "centre_eV": -2.61, "lower_mark_eV": -4.1, "upper_mark_eV": -0.8}, "Rh 4d": {"electrons_per_atom": 8.5, "centre_eV": -2.28, "lower_mark_eV": -3.5, "upper_mark_eV": -1.2}, "Ir 5d": {"electrons_per_atom": 8.1, "centre_eV": -2.54, "lower_mark_eV": -3.5, "upper_mark_eV": -1.4}}, "states_at_the_fermi_level_per_eV_per_atom": 0.35, "mean_states_per_eV_per_atom_in_ranges_from_the_fermi_level": {"−1.5 to 0 eV": 0.56, "−0.3 to 0 eV": 0.39, "0 to 0.3 eV": 0.3, "0 to 1.5 eV": 0.52}, "shares_at_the_fermi_level_percent": {"Rh 4d": 39, "Y 4d": 26, "Ir 5d": 20, "the rest": 15}, "states_at_the_fermi_level_per_eV_per_atom_of_its_element": {"Y 4d": 0.18, "Rh 4d": 0.54, "Ir 5d": 0.28}}, "structure": {"cell": {"a": 6.829}, "sites": [["Y", "8c", 0.25, 0.25, 0.25], ["Rh", "4a", 0, 0, 0], ["Ir", "4b", 0.5, 0.5, 0.5]], "relaxed_in": "r²SCAN", "starting_structure": "a calculated one from the Materials Project"}, "ground_state": {"method": "r²SCAN", "program": "our DFT code", "energy_above_hull_meV_per_atom": 0, "magnetic_order": "none"}, "notes_on_the_results": {"notes": ["Within 1.5 eV of the Fermi level the density of states, per eV and atom and averaged over about 0.1 eV, is highest (1.52) at the lower end of that range. Within 1.5 eV of the Fermi level it is lowest (0.27) at +0.10 eV."]}, "run_times": {"this_property": ["Our DFT code, r²SCAN single point with density of states (4 atoms, 9×9×9 k-mesh, 17×17×17 k-mesh for the density of states): 11 s on 4 vCPUs (AMD EPYC)."]}}